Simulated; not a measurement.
{"formula": "SbO2H5F6", "space_group": "P-1", "property": "relaxed structure and formation energy", "method": {"name": "r²SCAN+rVV10", "program": "dft", "known_error": "On molecular and organic crystals with hydrogen in our tests, none with a Hubbard U, it put 14 formation energies 0.1 eV per atom below their measured enthalpies, and made volumes 5% too small, on average. Its competing phases and elements may have used any of our builds. Put on one zero, their energies agreed within 0.13 meV per atom in nine of ten, but about one magnetic run in fifty ended in another state."}, "notes": ["The values with spin–orbit coupling rest on a further run, with no atom moved. All the others leave it out.", "The hull is built from a list of measured and predicted phases of these elements, in the same method. Most of those were relaxed by a learned potential and then loosely by DFT, which in a few left the potential's cell as it was.", "The formation energy leaves out zero-point energy, which matters with so much hydrogen.", "The cohesive energy is relative to free atoms, and not to free molecules.", "A label such as O1 counts that element's sites, in the structure's order.", "In a crystal of molecules, the gap in r²SCAN+rVV10 was typically 35 to 45% narrower than by G₀W₀ in our tests."], "structure": {"cell": {"a": 6.376, "b": 7.495, "c": 7.598, "alpha": 100.6, "beta": 109.08, "gamma": 114.51}, "sites": [["Sb", "2i", 0.4597, 0.1902, 0.7626], ["O", "2i", 0.0416, 0.5045, 0.6675], ["O", "2i", 0.0767, 0.1431, 0.1505], ["H", "1a", 0, 0, 0], ["H", "1g", 0, 0.5, 0.5], ["H", "2i", 0.0467, 0.38, 0.684], ["H", "2i", 0.1702, 0.2792, 0.1405], ["H", "2i", 0.1927, 0.1391, 0.2691], ["H", "2i", 0.2062, 0.6295, 0.7669], ["F", "2i", 0.1482, 0.1907, 0.7128], ["F", "2i", 0.2289, 0.8074, 0.1831], ["F", "2i", 0.2702, 0.8939, 0.6435], ["F", "2i", 0.3529, 0.5091, 0.1178], ["F", "2i", 0.4274, 0.2148, 0.5121], ["F", "2i", 0.4976, 0.1885, 0.0211]], "relaxed_in": "r²SCAN+rVV10", "before_relaxation": {"source": "a calculated one from the Materials Project", "space_group": "P1", "cell": {"a": 6.776, "b": 7.631, "c": 8.258, "alpha": 116.84, "beta": 93.52, "gamma": 112.46}, "sites": [["Sb", "1a", 0, 0, 0], ["Sb", "1a", 0.4151, 0.8848, 0.4858], ["O", "1a", 0.0919, 0.2929, 0.5853], ["O", "1a", 0.3239, 0.5922, 0.9011], ["O", "1a", 0.6418, 0.4387, 0.0955], ["O", "1a", 0.7763, 0.4453, 0.3783], ["H", "1a", 0.0758, 0.15, 0.564], ["H", "1a", 0.1476, 0.3119, 0.4836], ["H", "1a", 0.2076, 0.4423, 0.7429], ["H", "1a", 0.2679, 0.5733, 0.0028], ["H", "1a", 0.3409, 0.7352, 0.9223], ["H", "1a", 0.6337, 0.3159, 0.9752], ["H", "1a", 0.6901, 0.3056, 0.3749], ["H", "1a", 0.7082, 0.4407, 0.2339], ["H", "1a", 0.7309, 0.5797, 0.101], ["H", "1a", 0.7804, 0.5669, 0.4969], ["F", "1a", 0.0769, 0.1972, 0.9062], ["F", "1a", 0.1568, 0.9283, 0.5286], ["F", "1a", 0.1761, 0.2394, 0.2533], ["F", "1a", 0.2385, 0.6448, 0.2329], ["F", "1a", 0.2589, 0.9571, 0.9588], ["F", "1a", 0.3392, 0.6887, 0.5807], ["F", "1a", 0.4912, 0.0864, 0.3927], ["F", "1a", 0.5897, 0.1343, 0.7357], ["F", "1a", 0.6705, 0.8429, 0.4373], ["F", "1a", 0.7447, 0.042, 0.0489], ["F", "1a", 0.8266, 0.7505, 0.7507], ["F", "1a", 0.9241, 0.7995, 0.0947]]}}, "values": {"formation_energy_eV_per_atom": -1.839, "energy_above_hull_meV_per_atom": 0, "cohesive_energy_eV_per_atom": 3.66, "band_gap_eV": 5.35, "gap_is_direct": false, "least_direct_gap_eV": 5.43, "density_g_per_cm3": 3.13, "volume_Å3_per_atom": 10.35, "magnetic_order": "none", "formation_energy_with_spin_orbit_eV_per_atom": -1.835, "band_gap_with_spin_orbit_eV": 5.36, "least_direct_gap_with_spin_orbit_eV": 5.44, "dimensions_of_bonding": 0, "is_polar": false, "nearest_neighbours_Å": {"O–H": 0.98, "H–F": 1.71, "Sb–F": 1.88}, "neighbours": {"Sb": "6 F (2 at 1.88, 3 at 1.90 and 1 at 1.91 Å) [SbF₆ octahedron]", "O1 and O2": "3 H (2 at 0.98 and 1 at 1.20 Å)", "H1 and H2": "2 O at 1.20 Å (180° apart)", "H3, H5 and H6": "1 O at 0.98 Å, facing 1 F at 1.75 to 1.81 Å (O–H···F 162 to 166°)", "H4": "1 O at 0.98 Å, facing 1 F at 1.71 Å (O–H···F 174°)", "F1, F4, F5 and F6": "1 H at 1.71 to 1.81 Å (bonded to another atom) and 1 Sb at 1.90 to 1.91 Å", "F2 and F3": "1 Sb at 1.88 Å"}, "lowest_mixture_of_other_formulas": [{"formula": "(H3O)SbF6", "space_group": "I2_13", "share_of_atoms": 0.786, "formation_energy_eV_per_atom": -2.029, "structure_is_from": "the Materials Project"}, {"formula": "H2O", "space_group": "R-3", "share_of_atoms": 0.214, "formation_energy_eV_per_atom": -1.067, "structure_is_from": "the Materials Project"}], "energy_above_that_mixture_meV_per_atom": -15}, "notes_on_the_results": {"notes": ["DFT reaches this structure both by itself and after a learned potential has taken the relaxation's first steps. No distortion of lower symmetry was looked for, except any that an order of spins or orbitals brings, so the crystal may be unstable against one.", "The crystal's relaxation began in space group P1 with 28 atoms in the primitive cell, and ended within 0.03 Å of the higher symmetry of space group P-1.", "The strongest bonds, judged by their lengths, form separate SbF₆ and H₅O₂ groups, and the shortest contact between those is H–F at 1.71 Å. Between atoms other than H it is O–F at 2.69 Å.", "The formation energy is relative to rhombohedral Sb, O₂ molecules, H₂ molecules and F₂ molecules.", "No other structure of this formula was found to lie lower.", "No moments survive from a start with parallel spins.", "The band gap is indirect, from the zone-boundary point k = (−0.5, 0.5, 0.5) to Γ. The least direct gap lies at Γ. Here k is in the reciprocal axes of the conventional cell."]}, "run_times": {"relaxation_and_ground_state": ["The learned potential PET-MAD, first guess at the structure, which DFT may not use (28 atoms): 16 s on 4 vCPUs (AMD EPYC).", "r²SCAN+rVV10 single point, 3 runs (28 atoms): from 7 s (3×3×3 k-mesh) to 18 s (36 k-points, spin-polarised) on 16 vCPUs (Intel Xeon), summing to 43 s.", "r²SCAN+rVV10 relaxation, 4 runs (28 atoms): from 12 s (24 k-points, 6 steps) to 23 s (150 k-points, 2 steps) on 16 vCPUs (Intel Xeon), summing to 74 s.", "r²SCAN+rVV10 single point with band energies, 2 runs (28 atoms, 36 k-points): 12 s (bands at 29 k-points) and 44 s (bands at 155 k-points) on 16 vCPUs (Intel Xeon).", "r²SCAN+rVV10+SOC single point with band energies (28 atoms, 3×3×3 k-mesh, bands at 14 k-points): 48 s on 16 vCPUs (Intel Xeon).", "Together these used 60 vCPU-minutes."]}}